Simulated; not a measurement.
{"formula": "Ca3HfZr2N6", "space_group": "C2/m", "property": "point defect", "of": {"defect": "Li on Ca's site", "site": ["Ca", "2a", 0, 0, 0]}, "method": {"name": "DD-RSH-CAM supercell at one k-point, with the atoms held where r²SCAN left them after a search in PBEsol, and corrected for its size", "program": "VASP 6.6.1, with our DFT code for the band gap and the permittivities, and pydefect 0.10.1 for the correction", "known_error": "Four deep acceptors' levels were 0.4 to 1.2 eV deeper than measured."}, "notes": ["Charges from +1 to −1 were calculated, in a supercell of 72 atoms whose images lie 9.9 Å apart. There, at one mean-value k-point, away from Γ, VASP relaxed eleven defect structures with PBEsol, and then, with r²SCAN, the best at each charge that the defect held. A relaxation stops, often at its first step in the second functional, once it is predicted to gain under 4 meV more in the first or 8 meV in the second, and that gain is counted. One that runs out of steps may have up to 50 meV left. The size correction (after Kumagai and Oba) uses a static permittivity of 29 to 93 by axis. Of two sites it is on the one that is lowest at a charge of −1, by 0.02 eV in PBEsol. Its other charges were started only there, and on another site its levels may differ.", "Only the nearest neighbours are listed, so longer bonds may be left out.", "A shallow level's depth isn't the hybrid's own, since the model takes its mass and permittivity from the study in r²SCAN."], "caution": "Some of these results are doubtful; see the notes after them.", "structure": {"cell": {"a": 14.691, "b": 3.3, "c": 6.767, "beta": 105.31}, "sites": [["Ca", "2a", 0, 0, 0], ["Ca", "4i", 0.3335, 0, 0.6664], ["Hf", "2c", 0, 0, 0.5], ["Zr", "4i", 0.3337, 0, 0.1672], ["N", "4i", 0.1578, 0, 0.6016], ["N", "4i", 0.1744, 0, 0.0638], ["N", "4i", 0.4927, 0, 0.2718]], "relaxed_in": "r²SCAN", "starting_structure": "a calculated one from the Alexandria database"}, "values": {"host_band_gap_eV": 1.54, "stable_charges": [0, -1], "transition_levels": [{"charges": "0/-1", "above_valence_band_eV": 0.0, "below_conduction_band_eV": 1.54, "kind": "shallow acceptor"}]}, "ground_state": {"method": "r²SCAN", "program": "our DFT code", "energy_above_hull_meV_per_atom": 1, "magnetic_order": "none"}, "notes_on_the_results": {"notes": ["VASP then ran DD-RSH-CAM on two of the defect's structures and on the perfect cell, with the atoms held. Those are the states that were stable in r²SCAN or might become so, and the hybrid hasn't tested any other charge. The valence-band top is the perfect cell's highest level, moved by r²SCAN's step from its k-point to the true top, and the gap of 1.5 eV is DD-RSH-CAM's by our DFT code. These values leave out spin–orbit coupling, which narrows the ground state's gap by 0.02 eV. DD-RSH-CAM's share of exact exchange falls from 100% at short range to 12% at long range, which is the inverse of the crystal's electronic permittivity, and is half way between at 0.3 Å. Where a band edge is made of d levels whose shell isn't full, DD-RSH-CAM's gap can be far too wide: by 1 to 3 eV in the monoxides from MnO to NiO (Liu et al., 2020, J. Phys.: Condens. Matter 32, 015502). In our tests it is 0.7 eV too wide in TiO₂, whose shell is empty, and in LiCoO₂, whose cobalt has no moment, it is 6.5 eV where HSE06 gives 4.2.", "As the Fermi level rises through the gap, the defect's charge goes from 0 to −1. (0/−1) is shallow: no deeper state of its hole was found, and a hydrogen-like model with a calculated band mass of 0.53 free-electron masses binds it by under 0.01 eV. No positive state was found to be stable in the gap.", "Counting from the valence-band top, the study from r²SCAN's energies, in HSE06's gap of 1.4 eV, has (0/−1) shallow, under 0.01 eV from the valence-band top by a hydrogen-like model.", "At a charge of −1, it has 6 N at 2.49 to 2.56 Å, where Ca had 6 N at 2.49 Å.", "In DD-RSH-CAM some of the charge is in a band at a charge of 0, so that state is left out.", "These further numbers aren't settled. A state at a charge of 0 isn't counted, since some of the charge is in a band. If it is counted, then by DD-RSH-CAM's own states, at 0 and −1, (0/−1) lies 0.05 eV inside the valence band. The energy of so spread a hole depends on the cell. At its one k-point, the perfect crystal's highest filled level lies 0.39 eV below the valence-band top, and the hole gains up to 0.22 eV by exchange with itself.", "The remaining notes are on the crystal's structure and ground state.", "At its size, the gap in r²SCAN is typically 20 to 40% too narrow, by our tests, and can be under half the real one."]}, "run_times": {"this_property": ["Our DFT code, r²SCAN DFPT permittivity and Born charges with their ground state (12 atoms, 160 k-points, further k-points of its own for the field's response): 66 s on 16 vCPUs (AMD EPYC).", "Our DFT code, RPA@r²SCAN dielectric matrix at one q-point with its ground state (12 atoms, 6 k-points, 660 empty bands, 150 eV screening cutoff): 10 s on 16 vCPUs (Intel Xeon).", "Our DFT code, DD-RSH-CAM single point (12 atoms, 96 k-points): 67 min on 16 vCPUs (Intel Xeon).", "Our DFT code, DD-RSH-CAM's screened stand-in single point with band energies (12 atoms, 96 k-points, bands at 2 k-points): 70 min on 16 vCPUs (Intel Xeon).", "Our DFT code, r²SCAN single point (12 atoms, 64 k-points): 11 s on 4 vCPUs (AMD EPYC).", "Our DFT code, HSE06 single point with band energies (12 atoms, 96 k-points, bands at 2 k-points): 52 min on 16 vCPUs (AMD EPYC).", "Our DFT code, r²SCAN single point with band energies (12 atoms, 135 k-points, bands at 4 k-points): 20 s on 4 vCPUs (Intel Xeon).", "Our DFT code, r²SCAN DFPT Γ-point phonons, permittivity and Born charges with their ground state (12 atoms, 160 k-points, further k-points of its own for the field's response): 89 s on 16 vCPUs (AMD EPYC).", "pydefect, finite-size charge corrections, 12 runs: 2 to 4 s each on 4 vCPUs, summing to 29 s.", "Its runs, timed or not, include those on the perfect crystal, and the semilocal search for the defect's structures."]}}